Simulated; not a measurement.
{"formula": "SrAg2BiF8", "space_group": "P-1", "property": "band gap", "method": {"name": "HSE06, without phonons or spin–orbit coupling", "program": "dft", "known_error": "We have no test on such magnets, and in our tests on 44 magnetic insulators of 3d metals HSE06 missed the measured gap by 0.7 eV on average."}, "notes": ["The least direct gap is taken within one spin.", "Spin–orbit coupling, which is left out, may narrow or close this gap.", "In our tests on 266 insulators with bismuth, it took 0.45 eV off the gap in the median, and up to 1.7.", "HSE06 with spin–orbit coupling isn't set up here for magnets.", "Coordinates of k are in the reciprocal axes of the conventional cell.", "The remaining notes are on the crystal's structure and ground state.", "Without a U, r²SCAN can turn an insulating oxide or halide with moments into a metal.", "r²SCAN can give a metal moments that are too large, or that the real one lacks, and can choose the wrong order."], "caution": "The crystal's structure or ground state is in some doubt; see the notes after the results.", "values": {"band_gap_eV": 0.11, "gap_type": "indirect", "valence_top_at": "zone-boundary point k = (0.5, 0.5, 0.5)", "conduction_bottom_at": "zone-boundary point k = (0, 0, 0.5)", "least_direct_gap_eV": 0.16, "least_direct_gap_at": "zone-boundary point k = (0, 0, 0.5)", "band_gap_with_spin_orbit_eV": null, "sizes_of_the_largest_moments_within_atomic_spheres_μB": {"Ag": 0.34}}, "structure": {"cell": {"a": 4.069, "b": 5.599, "c": 7.982, "alpha": 85.32, "beta": 90.01, "gamma": 87}, "sites": [["Ag", "2i", 0.4927, 0.4965, 0.2446], ["Sr", "1a", 0, 0, 0], ["Bi", "1b", 0, 0, 0.5], ["F", "2i", 0.0287, 0.7571, 0.7518], ["F", "2i", 0.0318, 0.7519, 0.2809], ["F", "2i", 0.4773, 0.2362, 0.4773], ["F", "2i", 0.4791, 0.2548, 0.98]], "relaxed_in": "r²SCAN", "starting_structure": "a calculated one from the Alexandria database"}, "ground_state": {"method": "r²SCAN", "program": "dft", "energy_above_hull_meV_per_atom": 37, "band_gap_eV": 0.0, "band_gap_with_spin_orbit_eV": 0.0, "magnetic_order": "ferromagnetic", "kind_of_order_is_decided_in_this_method": false}, "notes_on_the_results": {"notes": ["Both edges belong to the minority spin.", "The remaining notes are on the crystal's structure and ground state.", "The magnetic order is undecided, since the lowest states are too close to rank with confidence.", "The ground state's Fermi level lies about 0.2 eV above a gap of about 0.4 eV, with 1 electron between them for every 12 atoms, and about 0.2 eV below a gap of about 3.6 eV, with 1 hole between them for every 12 atoms."]}, "run_times": {"this_property": ["HSE06 single point with band energies, 2 runs (12 atoms, 84 k-points, spin-polarised): 86 s (bands at 13 k-points) and 88 s (bands at 7 k-points) on 16 vCPUs (AMD EPYC).", "PBEsol+U single point, 2 runs (12 atoms, 18 k-points, spin-polarised): 9 to 12 s each on 4 vCPUs (AMD EPYC).", "PBEsol+U search for the lowest filling of the orbitals (12 atoms, 18 k-points, spin-polarised, light settings): 35 s on 4 vCPUs (AMD EPYC).", "HSE06 single point with band energies (12 atoms, 84 k-points, bands at 13 k-points, spin-polarised): 7.6 min on 16 vCPUs (AMD EPYC).", "Together these used 2.9 vCPU-hours."]}}